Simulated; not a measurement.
{"formula": "Sc3GaS6", "space_group": "Cmc2_1", "property": "spin–orbit splittings at the band edges", "method": {"name": "r²SCAN with spin–orbit coupling", "program": "dft", "known_error": "In our tests on 11 semiconductors with no atom heavier than tellurium, r²SCAN's split-off energies were typically 5% under the measured ones (in Carrier and Wei, arXiv:cond-mat/0403409), while its gaps are usually too narrow, and its spin splittings have had only one test against measurement (Sakano et al., arXiv:1205.3005)."}, "notes": ["The bands, and so the gap, were made self-consistent with spin–orbit coupling, with no atom moved.", "Coordinates of k are in the reciprocal axes of the conventional cell.", "The remaining notes are on the crystal's structure and ground state.", "The gap in r²SCAN is typically 20 to 30% too narrow, by our tests."], "structure": {"cell": {"a": 10.172, "b": 12.707, "c": 6.168}, "sites": [["Sc", "4a", 0, 0.0947, 0], ["Sc", "8b", 0.185, 0.4024, 0.0979], ["Ga", "4a", 0, 0.2957, 0.6268], ["S", "4a", 0, 0.2833, 0.2634], ["S", "4a", 0, 0.4599, 0.7831], ["S", "8b", 0.1636, 0.0345, 0.2971], ["S", "8b", 0.1691, 0.2259, 0.819]], "relaxed_in": "r²SCAN", "starting_structure": "a calculated one from the Alexandria database"}, "values": {"r²SCAN_gap_without_the_coupling_eV": 1.86, "r²SCAN_gap_with_the_coupling_eV": 1.86, "valence_top_at": "zone-boundary point k = (0, 1, 0)", "conduction_bottom_at": "zone-boundary point k = (0, 1, 0)", "valence_spin_splitting_meV": 0, "valence_spin_splitting_coefficient_α_eV_Å": "under 0.05", "conduction_spin_splitting_meV": 0, "conduction_spin_splitting_coefficient_α_eV_Å": "under 0.05"}, "ground_state": {"method": "r²SCAN", "program": "dft", "energy_above_hull_meV_per_atom": 75, "magnetic_order": "none"}, "notes_on_the_results": {"notes": ["Without the coupling, neither edge is a threefold level that lies clear of the other bands, so no split-off energy is given.", "Spins at the valence edge: the band's two branches lie within 1 meV of each other. Near the zone-boundary point k = (0, 1, 0) they have no splitting that is linear in k, or one with a coefficient under 0.05 eV Å. The fit gives about 0.010, which is too small to be resolved here.", "Spins at the conduction edge: the band's two branches lie within 1 meV of each other. Near the zone-boundary point k = (0, 1, 0) they have no splitting that is linear in k, or one with a coefficient under 0.05 eV Å."]}, "run_times": {"this_property": ["r²SCAN+SOC single point with band energies (20 atoms, 24 k-points, with a search for the band edges over many further k-points): 79 s on 16 vCPUs (AMD EPYC)."]}}